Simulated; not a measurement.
{"formula": "C7H9BrClNO4", "space_group": "P-1", "property": "relaxed structure and formation energy", "method": {"name": "r²SCAN+rVV10", "program": "dft", "known_error": "On molecular and organic crystals with hydrogen in our tests, none with a Hubbard U, it put 14 formation energies 0.1 eV per atom below their measured enthalpies, and made volumes 5% too small, on average. Its competing phases and elements may have used any of our builds. Put on one zero, their energies agreed within 0.13 meV per atom in nine of ten, but about one magnetic run in fifty ended in another state."}, "notes": ["The hull is built from a list of measured and predicted phases of these elements, in the same method. Most of those were relaxed by a learned potential and then loosely by DFT, which in a few left the potential's cell as it was.", "The formation energy leaves out zero-point energy, which matters with so much hydrogen, and in our tests those of compounds rich in N–H bonds lay 0.06 to 0.19 eV per atom below their measured enthalpies.", "The cohesive energy is relative to free atoms, and not to free molecules.", "An organic compound can lie far above the hull and still keep, since its bonds change only over high barriers.", "The groups are judged by their atoms' distances, and leave out bonds to metals.", "A label such as C1 counts that element's sites, in the structure's order.", "The formation energy is relative to graphite, H₂ molecules, O₂ molecules, N₂ molecules, solid Br₂ and Cl₂ molecules.", "Our list of phases has no other structure of this formula, so none was compared.", "In a crystal of molecules, the gap in r²SCAN+rVV10 was typically 35 to 45% narrower than by G₀W₀ in our tests."], "values": {"formation_energy_eV_per_atom": -0.151, "energy_above_hull_meV_per_atom": 539, "cohesive_energy_eV_per_atom": 4.24, "band_gap_eV": 4.17, "gap_is_direct": false, "least_direct_gap_eV": 4.39, "density_g_per_cm3": 1.96, "volume_Å3_per_atom": 10.56, "magnetic_order": "none", "covalent_groups_of_non_metals_per_formula_unit": {"C7H9BrN": 1, "ClO4": 1}, "dimensions_of_bonding": 0, "is_polar": false, "nearest_neighbours_Å": {"H–N": 1.03, "C–H": 1.08, "C–C": 1.38, "O–Cl": 1.44, "C–Br": 1.9}, "neighbours": {"C1": "2 C at 1.38 Å and 1 N at 1.46 Å", "C2, C3 and C4": "1 H at 1.08 to 1.09 Å and 2 C at 1.38 to 1.40 Å (C–C–C 118 to 121°)", "C5": "2 C at 1.39 and 1.40 Å (123° apart) and 1 Br at 1.90 Å", "C6": "3 C (2 at 1.40 and 1 at 1.50 Å)", "C7": "3 H at 1.09 Å and 1 C at 1.50 Å", "H1, H3, H4, H7, H8 and H9": "1 C at 1.08 to 1.09 Å", "H2, H5 and H6": "1 N at 1.03 to 1.04 Å, facing 1 O at 1.82 to 1.85 Å (N–H···O 157 to 162°)", "O1, O2, O3 and O4": "1 Cl at 1.44 to 1.46 Å", "N": "3 H (2 at 1.03 and 1 at 1.04 Å) and 1 C at 1.46 Å", "Br": "1 C at 1.90 Å", "Cl": "4 O (1 at 1.44, 2 at 1.45 and 1 at 1.46 Å)"}, "lowest_mixture_of_other_formulas": [{"formula": "NH4Br", "space_group": "P-43m", "share_of_atoms": 0.261, "formation_energy_eV_per_atom": -0.6, "structure_is_from": "the Materials Project"}, {"formula": "C", "share_of_atoms": 0.261}, {"formula": "(H3O)Cl·2H2O", "space_group": "Cc", "share_of_atoms": 0.239, "formation_energy_eV_per_atom": -1.036, "structure_is_from": "the Materials Project"}, {"formula": "CO2", "space_group": "Pa-3", "share_of_atoms": 0.13, "formation_energy_eV_per_atom": -1.384, "structure_is_from": "the Materials Project"}, {"formula": "(H3O)Cl", "space_group": "R3m", "share_of_atoms": 0.109, "formation_energy_eV_per_atom": -0.969, "structure_is_from": "the Materials Project"}], "energy_above_that_mixture_meV_per_atom": 539}, "measured": ["Measured at 298 K: a = 4.946 Å, b = 6.965 Å, c = 15.714 Å, α = 95.78°, β = 94.40° and γ = 102.62° (Zhang, Acta Crystallographica E, 2009; COD 2223329). The relaxed volume is 7.1% smaller. In the measured cell, the relaxed fractional coordinates put every atom but H within 0.28 Å of its measured place, and every H within 0.36 Å. A measured place of H is often rough, above all where it was found with X-rays, which hardly see H and put it too near the atom that it is bonded to.", "Measured: volume 11.36 Å³/atom (298 K, diffraction)."], "structure": {"cell": {"a": 4.838, "b": 6.668, "c": 15.793, "alpha": 99.02, "beta": 96.03, "gamma": 102.65}, "sites": [["C", "2i", 0.0241, 0.2682, 0.2016], ["C", "2i", 0.0102, 0.8866, 0.673], ["C", "2i", 0.0825, 0.1173, 0.2469], ["C", "2i", 0.1167, 0.5836, 0.7656], ["C", "2i", 0.1581, 0.7417, 0.6412], ["C", "2i", 0.2135, 0.5854, 0.6854], ["C", "2i", 0.3698, 0.428, 0.6502], ["H", "2i", 0.0317, -0.0022, 0.3644], ["H", "2i", 0.0664, 0.7369, 0.9302], ["H", "2i", 0.157, 0.4667, 0.8029], ["H", "2i", 0.1945, 0.0036, 0.2202], ["H", "2i", 0.1939, 0.1464, 0.096], ["H", "2i", 0.2555, 0.408, 0.1147], ["H", "2i", 0.2525, 0.3338, 0.5887], ["H", "2i", 0.3991, 0.3254, 0.6959], ["H", "2i", 0.4206, 0.4943, 0.3635], ["O", "2i", 0.1786, 0.1917, 0.9345], ["O", "2i", 0.3434, 0.6647, 0.9975], ["O", "2i", 0.4609, 0.6807, 0.1478], ["O", "2i", 0.4688, 0.9928, 0.0942], ["N", "2i", 0.1072, 0.2706, 0.1154], ["Br", "2i", 0.2966, 0.7639, 0.534], ["Cl", "2i", 0.4758, 0.2131, 0.9243]], "relaxed_in": "r²SCAN+rVV10", "before_relaxation": {"source": "a measured one from the Crystallography Open Database", "space_group": "P-1", "cell": {"a": 4.946, "b": 6.965, "c": 15.714, "alpha": 95.78, "beta": 94.4, "gamma": 102.62}, "sites": [["C", "2i", 0.0104, 0.2496, 0.2008], ["C", "2i", 0.022, 0.8849, 0.6674], ["C", "2i", 0.0671, 0.1102, 0.2516], ["C", "2i", 0.1238, 0.6066, 0.7699], ["C", "2i", 0.1603, 0.7458, 0.6391], ["C", "2i", 0.2138, 0.6004, 0.6886], ["C", "2i", 0.3623, 0.4466, 0.6567], ["H", "2i", 0.0127, 0.0226, 0.3682], ["H", "2i", 0.0535, 0.7683, 0.9241], ["H", "2i", 0.1544, 0.5124, 0.8052], ["H", "2i", 0.1623, 0.016, 0.2319], ["H", "2i", 0.1784, 0.1471, 0.1028], ["H", "2i", 0.2142, 0.3609, 0.109], ["H", "2i", 0.272, 0.3809, 0.602], ["H", "2i", 0.3583, 0.3515, 0.6971], ["H", "2i", 0.4479, 0.4913, 0.3493], ["O", "2i", 0.2066, 0.1974, 0.932], ["O", "2i", 0.3502, 0.6805, 0.996], ["O", "2i", 0.4309, 0.6453, 0.141], ["O", "2i", 0.4414, 0.959, 0.1002], ["N", "2i", 0.0957, 0.2471, 0.1136], ["Br", "2i", 0.2858, 0.7556, 0.5279], ["Cl", "2i", 0.4964, 0.2274, 0.9234]]}}, "notes_on_the_results": {"notes": ["DFT reaches this structure both by itself and after a learned potential has taken the relaxation's first steps. No distortion of lower symmetry was looked for, except any that an order of spins or orbitals brings, so the crystal may be unstable against one.", "Its volume ends 7% smaller than in the measured structure from which it began. The calculation leaves out thermal and zero-point expansion.", "The strongest bonds, judged by their lengths, form separate C₇H₉NBr and ClO₄ groups, and the shortest contact between those is H–O at 1.82 Å. Between atoms other than H it is O–N at 2.82 Å.", "No moments survive from a start with parallel spins.", "The band gap is indirect, from the zone-boundary point k = (0.5, −0.5, 0) to the zone-boundary point k = (0, 0.5, 0). The least direct gap lies at the zone-boundary point k = (−0.5, 0.5, 0.5). Here k is in the reciprocal axes of the conventional cell."]}, "run_times": {"relaxation_and_ground_state": ["The learned potential PET-MAD, first guess at the structure, which DFT may not use (46 atoms): 36 s on 4 vCPUs (Intel Xeon).", "r²SCAN+rVV10 single point, 2 runs (46 atoms, 20 k-points, spin-polarised): 12 s each on 16 vCPUs (AMD EPYC).", "r²SCAN+rVV10 relaxation, 4 runs (46 atoms): from 10 s (24 k-points, 2 steps) to 33 s (20 k-points, 13 steps) on 16 vCPUs, summing to 91 s.", "r²SCAN+rVV10 single point with band energies, 2 runs (46 atoms, 24 k-points): 13 s (bands at 36 k-points) and 20 s (bands at 83 k-points) on 16 vCPUs.", "Together these used 42 vCPU-minutes."]}}